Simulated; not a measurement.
{"formula": "Sr8Al", "space_group": "I4/mmm", "property": "orbital make-up of the electronic states", "method": {"name": "r²SCAN, with Löwdin's projections of the states", "program": "our DFT code", "known_error": "In our tests on 61 crystals, our DFT code and VASP agreed within 0.05 eV on a centre and 1 point on a share nine times in ten, but another choice of orbitals often changes a share by 10 to 60% of itself, and typically moves a centre by 0.1 eV, or by 0.3 for an early metal's d and 0.7 for a metal's p."}, "notes": ["Our DFT code projects the states on free atoms' orbitals, made orthogonal by Löwdin's method, and our own script averages over energy, so counts and shares are approximate.", "A shell's centre is the mean energy of the middle 80% of its filled states, over all its element's atoms, and its marks are the means around their 10% and 90% points. Its count includes its share of the bonds, so a formally empty shell has one too.", "Energies are from the Fermi level, and states are counted down to −17 eV. A shell may have gaps between its marks, so its centre is a mean and needn't be a level. Weight in a distant band can pull a mark far out, and the centre too.", "Densities of states are of both spins, and are converged to about 5%, except beside narrow peaks and in dips. Those at the Fermi level are averaged over about 0.1 eV, so beside a steep edge they take in its tail.", "The rest of the states lies in shells that aren't named, such as most elements' outer s, or in no orbital, as between the atoms. Most metals' empty p shells aren't projected on, so their neighbours' counts and shares take in part of that weight.", "The empty d shell of Sr is projected on for the shares, and not for the counts.", "The d shell of Sr is wide enough to take in part of the neighbours' states, so its weight at the Fermi level can be too high."], "caution": "The crystal's structure or ground state is in some doubt; see the notes after the results.", "values": {"filled_shells": {"Al 3p": {"electrons_per_atom": 3.6, "centre_eV": -0.79, "lower_mark_eV": -1.9, "upper_mark_eV": -0.2}}, "states_at_the_fermi_level_per_eV_per_atom": 0.8, "mean_states_per_eV_per_atom_in_ranges_from_the_fermi_level": {"−1.5 to 0 eV": 0.85, "−0.3 to 0 eV": 0.83, "0 to 0.3 eV": 0.92, "0 to 1.5 eV": 1.4}, "shares_at_the_fermi_level_percent": {"Sr 4d": 69, "Al 3p": 13, "the rest": 18}, "states_at_the_fermi_level_per_eV_per_atom_of_its_element": {"Sr 4d": 0.63, "Al 3p": 0.9}}, "structure": {"cell": {"a": 12.311, "c": 5.698}, "sites": [["Sr", "8h", 0.3475, 0.3475, 0], ["Sr", "8i", 0.32, 0, 0], ["Al", "2a", 0, 0, 0]], "relaxed_in": "r²SCAN", "starting_structure": "a calculated one from the Alexandria database"}, "ground_state": {"method": "r²SCAN", "program": "our DFT code", "energy_above_hull_meV_per_atom": 105, "magnetic_order": "none"}, "notes_on_the_results": {"notes": ["Within 1.5 eV of the Fermi level the density of states, per eV and atom and averaged over about 0.1 eV, is highest (2.14) at +1.05 eV. Within 1.5 eV of the Fermi level it is lowest (0.53) at −1.00 eV.", "The remaining notes are on the crystal's structure and ground state.", "Started from a learned potential's guess instead, DFT relaxes the crystal into another form, with space group I4/mmm and 49.65 Å³ per atom, which is 25 meV per atom lower, and which the energy above the hull doesn't count."]}, "run_times": {"this_property": ["Our DFT code, r²SCAN single point with density of states, 2 runs (9 atoms, 7×7×7 k-mesh, 13×13×13 k-mesh for the density of states): 24 to 63 s each on 16 vCPUs.", "Of these, the runs added for the analysis of the shells (methods run: r²SCAN) used 6.4 vCPU-minutes.", "Of these, the runs added for the analysis of the Fermi level (methods run: r²SCAN) used 17 vCPU-minutes.", "A calculation may also rest on runs that weren't added for it."]}}